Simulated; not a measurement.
{"material": "TiCu on Ga₂AsSb(001)", "family": "metallic compounds on III–V and II–VI semiconductors", "design": {"semiconductor": "Ga2AsSb", "face": "(001)", "contact": "TiCu"}, "name": "TiCu on Ga₂AsSb(001)", "semiconductor": "Ga2AsSb", "semiconductor_face": "(001)", "contact": "TiCu", "contact_structure": "relaxed from COD 1524654", "contact_space_group": "P4/nmm", "spin": "none, so any magnetic order is left out", "terminating_element": null, "segregated_element": null, "method": "Periodic cells of alternating semiconductor and contact, each with two interfaces and its own orientation of the contact, which takes the strain. The learned potential PET-MAD chose each cell's endings and arrangement. Our DFT code then relaxed all but the semiconductor's middle in r²SCAN (PAW, 480 eV). A barrier joins r²SCAN's Fermi level to the bulk's HSE06 band edges through the electrostatic potential in that middle, with spin–orbit coupling in the valence edge. It and the interface energy are means of the cell's two interfaces. The interface energy is against the bulk semiconductor and the strained contact, whose strain energy is the learned potential's, at the chemical potentials given, and against the pure element for any added atoms. A relaxation has settled once its forces are under 0.12 eV/Å and the next step promises under 0.03 eV, or once they are under 0.35 eV/Å and two steps have gained under 0.03 eV.", "check_against_measurements": {"summary": "This method failed its comparison with measurements on such contacts. Against 47 published barriers of cleanly laid contacts on III–V crystals, nearly all pure metals and two on an antimony-covered face, it was 0.30 eV off (root mean square), and 0.19 eV too low on average. The difference between two contacts on one crystal was 0.22 eV off, which is worse than the 0.17 eV of predicting none, though the difference between two semiconductors under one metal did beat that. These compounds, the ordered alloys and interface energies are unchecked. So these values are this method's, and aren't known to be a real contact's.", "properties": {}}, "notes": ["arsenic's chemical potential is against its layers as r²SCAN relaxed them, which lie much further apart than in grey arsenic", "every interface is clean and at 0 K; the search lets the outer 3 to 4 Å of each crystal mix, which for a reactive metal can take up most or all of the contact, as that may be only 11 Å thick", "the search is short and can miss the lowest arrangement, and the barriers have no image lowering or band bending", "the k-mesh is shifted to leave out the zone's centre, so states at a band's very edge aren't sampled; a negative barrier means that the Fermi level lies in the band, and its size is rough", "VASP supplied the band edges' small steps from the k-mesh to the true extrema, and the spin–orbit shift", "Ga₂AsSb is an ordered crystal, which stands for the alloy with equal parts", "a parent compound's calculated gap is 0.2 to 0.4 eV too narrow, so this crystal's is probably narrower than the real alloy's"], "caution": "Some of these results are doubtful; see the notes after them.", "electron_barrier_eV": 0.03, "hole_barrier_eV": 0.39, "hse06_band_gap_eV": 0.41, "interface_energy_J_per_m2": -0.13, "values_are": "means over the cells", "cells_without_a_result": 0, "barrier_standard_error_eV": 0.08, "barrier_standard_error_is": "from the 0.14 eV by which such a contact's cells usually scatter", "chemical_potentials_against_the_elements_eV": {"Ga": -0.2, "As": -0.41, "Sb": -0.41, "Ti": -0.15, "Cu": -0.15}, "cells": [{"contact_face": "(001)", "contact_strains_percent": [0.4, 0.4], "area_angstrom2": 87.2, "formula": "As25Cu36Ga44Sb20Ti56", "electron_barrier_eV": 0.14, "hole_barrier_eV": 0.27, "interface_energy_J_per_m2": -0.1, "depth_of_the_deepest_atom_whose_bonding_differs_from_the_bulks_angstrom": 4.5, "k_mesh": [4, 4, 1], "largest_force_eV_per_angstrom": 0.107, "relaxation_settled": true, "thickest_mixed_layer_angstrom": 0.8, "contact_atoms": 92, "contact_atoms_over_3.6_angstrom_from_the_semiconductors": 61, "structure_from_the_learned_potential": {"lattice_angstrom": [[4.176, 8.351, 0.0], [-8.351, 4.176, 0.0], [3.035, 2.264, 40.594]], "species": ["Cu", "Cu", "Cu", "Cu", "Cu", "Cu", "Cu", "Cu", "Cu", "Ti", "Ti", "Ti", "Ti", "Ti", "Ti", "Ti", "Ti", "Ti", "Ti", "Ti", "Ti", "Ti", "Ti", "Ti", "Ti", "Ti", "Ti", "As", "As", "As", "As", "Ti", "As", "Ga", "Ga", "Ga", "Ga", "Ga", "Ga", "Sb", "Sb", "Sb", "Sb", "Sb", "Ga", "Ga", "Ga", "Ga", "Ga", "As", "As", "As", "As", "As", "Ga", "Ga", "Ga", "Ga", "Ga", "Sb", "Sb", "Sb", "Sb", "Sb", "Ga", "Ga", "Ga", "Ga", "Ga", "As", "As", "As", "As", "As", "Ga", "Ga", "Ga", "Ga", "Ga", "Sb", "Sb", "Sb", "Sb", "Sb", "Ga", "Ga", "Ga", "Ga", "Ga", "As", "As", "As", "As", "As", "Ga", "Ga", "Ga", "Ga", "Ga", "Sb", "Sb", "Sb", "Sb", "Sb", "Ga", "Ga", "Ga", "Ga", "Ga", "Ti", "Ga", "As", "Ga", "As", "Ga", "As", "As", "As", "Ti", "Ti", "Ti", "Ti", "Ti", "Ti", "Ti", "Ti", "Ti", "Ti", "Ti", "Ti", "Ti", "Ti", "Ti", "Ti", "Ti", "Ti", "Cu", "Cu", "Cu", "Cu", "Cu", "Cu", "Cu", "Cu", "Cu", "Cu", "Cu", "Cu", "Cu", "Cu", "Cu", "Cu", "Cu", "Cu", "Ti", "Ti", "Ti", "Ti", "Ti", "Ti", "Ti", "Ti", "Ti", "Ti", "Ti", "Ti", "Ti", "Ti", "Ti", "Ti", "Ti", "Ti", "Cu", "Cu", "Cu", "Cu", "Cu", "Cu", "Cu", "Cu", "Cu"], "cartesian_positions_angstrom": [[-0.245, 9.551, -16.579], [-1.697, 6.627, -16.533], [2.574, 8.089, -16.52], [1.129, 5.258, -16.491], [-3.072, 10.943, -16.48], [-0.199, 2.504, -16.451], [-4.488, 8.069, -16.462], [-3.078, 3.902, -16.471], [-5.894, 5.312, -16.391], [-2.321, 8.794, -15.263], [0.419, 7.41, -15.248], [-2.345, 1.797, -15.16], [-5.15, 10.204, -15.07], [-3.758, 5.972, -15.032], [-0.964, 4.584, -15.051], [-5.156, 3.169, -14.993], [-6.541, 7.432, -14.93], [-7.955, 4.598, -14.925], [-1.605, 6.808, -13.478], [-3.004, 3.735, -13.416], [-4.234, 8.153, -13.404], [-5.87, 5.306, -13.283], [1.023, 5.483, -13.318], [2.26, 8.143, -13.31], [-0.277, 9.32, -13.321], [-2.997, 10.683, -13.27], [-0.352, 2.573, -13.144], [-8.06, 4.449, -12.235], [-6.323, 7.611, -12.17], [-5.009, 3.249, -12.086], [-1.221, 4.766, -12.023], [-3.806, 5.925, -11.623], [-2.355, 8.331, -11.559], [-5.193, 10.231, -11.689], [0.718, 7.37, -11.34], [-2.361, 1.65, -11.146], [-6.465, 5.742, -10.48], [-1.999, 10.316, -10.076], [-1.869, 6.265, -9.941], [-0.251, 2.048, -9.033], [-4.375, 10.456, -8.99], [-4.322, 6.224, -8.797], [-3.917, 2.073, -8.846], [0.413, 6.37, -8.798], [-4.172, 4.142, -7.243], [-4.193, 8.406, -7.31], [-0.032, 0.039, -7.331], [0.023, 4.092, -7.35], [0.012, 8.398, -7.219], [-6.264, 4.176, -5.906], [2.088, 4.176, -5.906], [2.088, 8.351, -5.906], [-2.088, 4.176, -5.906], [-2.088, 8.351, -5.906], [-2.088, 10.439, -4.532], [-6.264, 6.264, -4.532], [2.088, 6.264, -4.532], [-2.088, 2.088, -4.532], [-2.088, 6.264, -4.532], [-4.176, 2.088, -2.952], [-4.176, 6.264, -2.952], [-4.176, 10.439, -2.952], [0.0, 2.088, -2.952], [0.0, 6.264, -2.952], [-4.176, 4.176, -1.374], [-4.176, 8.351, -1.374], [0.0, 0.0, -1.374], [0.0, 4.176, -1.374], [0.0, 8.351, -1.374], [-6.264, 4.176, -0.0], [2.088, 4.176, -0.0], [2.088, 8.351, -0.0], [-2.088, 4.176, -0.0], [-2.088, 8.351, -0.0], [-2.088, 10.439, 1.374], [-6.264, 6.264, 1.374], [2.088, 6.264, 1.374], [-2.088, 2.088, 1.374], [-2.088, 6.264, 1.374], [-4.176, 2.088, 2.953], [-4.176, 6.264, 2.953], [-4.176, 10.439, 2.953], [0.0, 2.088, 2.953], [0.0, 6.264, 2.953], [-4.176, 4.176, 4.532], [-4.176, 8.351, 4.532], [0.0, 0.0, 4.532], [0.0, 4.176, 4.532], [0.0, 8.351, 4.532], [-6.264, 4.176, 5.905], [2.088, 4.176, 5.905], [2.088, 8.351, 5.905], [-2.088, 4.176, 5.905], [-2.088, 8.351, 5.905], [-2.05, 10.42, 7.275], [-6.276, 6.278, 7.216], [2.108, 6.27, 7.309], [-2.119, 2.077, 7.292], [-2.095, 6.27, 7.315], [0.02, 1.938, 8.83], [-4.254, 6.315, 8.841], [-4.108, 10.498, 8.88], [0.014, 6.483, 8.923], [-0.017, 10.493, 8.972], [0.091, 4.137, 10.157], [-4.998, 4.29, 10.318], [-4.08, 8.405, 10.428], [-7.48, 4.158, 10.458], [-0.41, 8.638, 10.816], [-0.014, 6.138, 11.88], [-7.05, 6.468, 12.058], [2.314, 4.736, 11.973], [-2.562, 7.338, 12.046], [-1.143, 3.657, 12.409], [-4.449, 11.686, 12.493], [1.548, 8.653, 12.592], [-4.115, 5.028, 12.599], [-1.531, 10.27, 12.706], [-6.364, 4.218, 13.583], [-3.405, 2.693, 13.532], [-3.689, 9.486, 13.758], [-0.602, 1.475, 13.804], [-5.021, 7.054, 13.865], [-0.699, 8.138, 13.851], [-1.99, 5.564, 13.91], [2.025, 6.555, 13.969], [0.758, 4.121, 14.114], [-1.414, 10.362, 15.363], [-4.225, 4.765, 15.38], [1.399, 8.965, 15.428], [-4.173, 11.744, 15.432], [-1.454, 3.392, 15.591], [-2.823, 7.586, 15.615], [-6.955, 6.146, 15.655], [-0.027, 6.183, 15.717], [-5.554, 8.928, 15.844], [-3.564, 2.674, 16.896], [-0.695, 8.369, 16.935], [-0.741, 1.274, 16.947], [-6.247, 4.014, 16.928], [-2.196, 5.466, 16.976], [-3.4, 9.742, 16.973], [2.111, 6.956, 16.996], [-4.84, 6.753, 17.024], [0.626, 4.043, 17.065], [-4.21, 4.694, 18.244], [-1.48, 3.362, 18.25], [-6.979, 6.118, 18.272], [-1.376, 10.367, 18.265], [1.36, 9.004, 18.232], [-4.16, 11.773, 18.232], [-2.779, 7.608, 18.247], [-0.038, 6.207, 18.28], [-5.558, 8.954, 18.336], [-6.28, 4.07, 19.697], [-3.506, 2.682, 19.703], [-0.723, 1.296, 19.686], [-3.482, 9.669, 19.683], [-0.715, 8.271, 19.685], [2.073, 6.883, 19.677], [-4.876, 6.846, 19.68], [-2.123, 5.481, 19.672], [0.668, 4.079, 19.689], [-4.198, 4.786, 21.41], [-1.412, 3.409, 21.39], [-6.968, 6.165, 21.393], [-1.417, 10.34, 21.414], [1.36, 8.939, 21.407], [-4.195, 11.73, 21.41], [-2.809, 7.572, 21.398], [-0.029, 6.179, 21.398], [-5.567, 8.957, 21.386], [-6.275, 4.07, 22.846], [-3.514, 2.698, 22.788], [-0.712, 1.306, 22.784], [-3.487, 9.628, 22.85], [-0.773, 8.242, 22.851], [2.068, 6.815, 22.84], [-4.874, 6.902, 22.834], [-2.13, 5.539, 22.846], [0.736, 4.106, 22.804]]}, "structure_relaxed_in_r2scan": {"lattice_angstrom": [[4.176, 8.351, 0.0], [-8.351, 4.176, 0.0], [3.039, 2.265, 40.615]], "species": ["Cu", "Cu", "Cu", "Cu", "Cu", "Cu", "Cu", "Cu", "Cu", "Ti", "Ti", "Ti", "Ti", "Ti", "Ti", "Ti", "Ti", "Ti", "Ti", "Ti", "Ti", "Ti", "Ti", "Ti", "Ti", "Ti", "Ti", "As", "As", "As", "As", "Ti", "As", "Ga", "Ga", "Ga", "Ga", "Ga", "Ga", "Sb", "Sb", "Sb", "Sb", "Sb", "Ga", "Ga", "Ga", "Ga", "Ga", "As", "As", "As", "As", "As", "Ga", "Ga", "Ga", "Ga", "Ga", "Sb", "Sb", "Sb", "Sb", "Sb", "Ga", "Ga", "Ga", "Ga", "Ga", "As", "As", "As", "As", "As", "Ga", "Ga", "Ga", "Ga", "Ga", "Sb", "Sb", "Sb", "Sb", "Sb", "Ga", "Ga", "Ga", "Ga", "Ga", "As", "As", "As", "As", "As", "Ga", "Ga", "Ga", "Ga", "Ga", "Sb", "Sb", "Sb", "Sb", "Sb", "Ga", "Ga", "Ga", "Ga", "Ga", "Ti", "Ga", "As", "Ga", "As", "Ga", "As", "As", "As", "Ti", "Ti", "Ti", "Ti", "Ti", "Ti", "Ti", "Ti", "Ti", "Ti", "Ti", "Ti", "Ti", "Ti", "Ti", "Ti", "Ti", "Ti", "Cu", "Cu", "Cu", "Cu", "Cu", "Cu", "Cu", "Cu", "Cu", "Cu", "Cu", "Cu", "Cu", "Cu", "Cu", "Cu", "Cu", "Cu", "Ti", "Ti", "Ti", "Ti", "Ti", "Ti", "Ti", "Ti", "Ti", "Ti", "Ti", "Ti", "Ti", "Ti", "Ti", "Ti", "Ti", "Ti", "Cu", "Cu", "Cu", "Cu", "Cu", "Cu", "Cu", "Cu", "Cu"], "cartesian_positions_angstrom": [[-0.253, 9.53, -16.582], [-1.701, 6.652, -16.518], [2.564, 8.084, -16.517], [1.13, 5.275, -16.483], [-3.085, 10.94, -16.467], [-0.228, 2.505, -16.459], [-4.491, 8.076, -16.44], [-3.082, 3.897, -16.466], [-5.883, 5.303, -16.373], [-2.32, 8.814, -15.228], [0.421, 7.42, -15.211], [-2.368, 1.784, -15.156], [-5.163, 10.208, -15.037], [-3.766, 5.97, -15.036], [-0.967, 4.592, -15.067], [-5.151, 3.136, -14.973], [-6.566, 7.441, -14.93], [-7.964, 4.614, -14.931], [-1.641, 6.812, -13.512], [-2.99, 3.736, -13.412], [-4.227, 8.143, -13.406], [-5.87, 5.307, -13.291], [0.982, 5.506, -13.295], [2.286, 8.16, -13.302], [-0.255, 9.284, -13.262], [-3.0, 10.684, -13.252], [-0.377, 2.593, -13.127], [-8.044, 4.454, -12.208], [-6.332, 7.612, -12.132], [-5.013, 3.254, -12.082], [-1.24, 4.808, -11.941], [-3.79, 5.906, -11.635], [-2.337, 8.275, -11.513], [-5.196, 10.197, -11.716], [0.783, 7.39, -11.294], [-2.318, 1.669, -11.123], [-6.412, 5.746, -10.479], [-1.998, 10.296, -10.115], [-1.971, 6.246, -9.834], [-0.221, 2.045, -9.063], [-4.384, 10.473, -9.038], [-4.372, 6.22, -8.73], [-3.916, 2.068, -8.862], [0.362, 6.363, -8.812], [-4.176, 4.109, -7.232], [-4.188, 8.444, -7.318], [-0.039, 0.037, -7.348], [0.025, 4.084, -7.354], [0.013, 8.397, -7.225], [-6.264, 4.176, -5.906], [2.088, 4.176, -5.906], [2.088, 8.351, -5.906], [-2.088, 4.176, -5.906], [-2.088, 8.351, -5.906], [-2.088, 10.439, -4.532], [-6.264, 6.264, -4.532], [2.088, 6.264, -4.532], [-2.088, 2.088, -4.532], [-2.088, 6.264, -4.532], [-4.176, 2.088, -2.952], [-4.176, 6.264, -2.952], [-4.176, 10.439, -2.952], [0.0, 2.088, -2.952], [0.0, 6.264, -2.952], [-4.176, 4.176, -1.374], [-4.176, 8.351, -1.374], [0.0, 0.0, -1.374], [0.0, 4.176, -1.374], [0.0, 8.351, -1.374], [-6.264, 4.176, -0.0], [2.088, 4.176, -0.0], [2.088, 8.351, -0.0], [-2.088, 4.176, -0.0], [-2.088, 8.351, -0.0], [-2.088, 10.439, 1.374], [-6.264, 6.264, 1.374], [2.088, 6.264, 1.374], [-2.088, 2.088, 1.374], [-2.088, 6.264, 1.374], [-4.176, 2.088, 2.953], [-4.176, 6.264, 2.953], [-4.176, 10.439, 2.953], [0.0, 2.088, 2.953], [0.0, 6.264, 2.953], [-4.176, 4.176, 4.532], [-4.176, 8.351, 4.532], [0.0, 0.0, 4.532], [0.0, 4.176, 4.532], [0.0, 8.351, 4.532], [-6.264, 4.176, 5.905], [2.088, 4.176, 5.905], [2.088, 8.351, 5.905], [-2.088, 4.176, 5.905], [-2.088, 8.351, 5.905], [-2.055, 10.415, 7.285], [-6.289, 6.278, 7.213], [2.122, 6.265, 7.308], [-2.138, 2.072, 7.296], [-2.108, 6.265, 7.306], [0.003, 1.927, 8.816], [-4.258, 6.328, 8.82], [-4.115, 10.512, 8.882], [0.005, 6.41, 8.884], [-0.024, 10.481, 8.993], [0.152, 4.099, 10.178], [-4.973, 4.296, 10.319], [-4.06, 8.405, 10.425], [-7.454, 4.21, 10.471], [-0.41, 8.552, 10.749], [0.008, 6.144, 11.847], [-7.049, 6.492, 12.113], [2.292, 4.752, 11.933], [-2.506, 7.393, 12.007], [-1.12, 3.648, 12.41], [-4.468, 11.656, 12.421], [1.522, 8.627, 12.531], [-4.106, 5.031, 12.588], [-1.524, 10.247, 12.673], [-6.364, 4.2, 13.563], [-3.418, 2.7, 13.552], [-3.666, 9.534, 13.804], [-0.631, 1.432, 13.792], [-4.992, 7.103, 13.828], [-0.711, 8.15, 13.875], [-1.976, 5.599, 13.892], [2.046, 6.592, 13.99], [0.774, 4.187, 14.118], [-1.407, 10.399, 15.405], [-4.227, 4.786, 15.387], [1.399, 8.978, 15.479], [-4.161, 11.761, 15.477], [-1.454, 3.397, 15.566], [-2.815, 7.59, 15.613], [-6.948, 6.17, 15.585], [-0.029, 6.213, 15.73], [-5.532, 8.941, 15.826], [-3.541, 2.703, 16.92], [-0.708, 8.376, 16.95], [-0.709, 1.302, 16.949], [-6.257, 4.073, 16.949], [-2.18, 5.454, 16.974], [-3.4, 9.732, 16.986], [2.108, 6.946, 17.002], [-4.865, 6.768, 17.014], [0.63, 4.049, 17.037], [-4.201, 4.736, 18.249], [-1.442, 3.378, 18.269], [-6.98, 6.162, 18.286], [-1.387, 10.385, 18.254], [1.37, 8.992, 18.239], [-4.172, 11.762, 18.249], [-2.79, 7.587, 18.266], [-0.032, 6.199, 18.306], [-5.57, 8.958, 18.347], [-6.277, 4.082, 19.702], [-3.507, 2.696, 19.696], [-0.716, 1.299, 19.693], [-3.475, 9.672, 19.702], [-0.717, 8.287, 19.696], [2.076, 6.891, 19.702], [-4.877, 6.852, 19.707], [-2.123, 5.483, 19.694], [0.672, 4.085, 19.71], [-4.196, 4.79, 21.417], [-1.416, 3.406, 21.389], [-6.966, 6.168, 21.401], [-1.415, 10.349, 21.421], [1.363, 8.956, 21.407], [-4.187, 11.735, 21.418], [-2.805, 7.576, 21.423], [-0.032, 6.186, 21.408], [-5.562, 8.961, 21.408], [-6.274, 4.073, 22.853], [-3.519, 2.699, 22.805], [-0.714, 1.303, 22.797], [-3.484, 9.634, 22.881], [-0.753, 8.258, 22.858], [2.062, 6.847, 22.846], [-4.876, 6.896, 22.858], [-2.128, 5.522, 22.863], [0.715, 4.1, 22.801]]}}, {"contact_face": "(001)", "contact_strains_percent": [-4.8, -4.8], "area_angstrom2": 69.7, "formula": "As22Cu32Ga32Sb16Ti47", "electron_barrier_eV": -0.12, "hole_barrier_eV": 0.53, "interface_energy_J_per_m2": -0.14, "rough_electron_barriers_at_the_semiconductors_upper_and_lower_faces_from_the_field_in_its_middle_eV": [0.05, -0.29], "k_mesh": [4, 4, 1], "largest_force_eV_per_angstrom": 0.119, "relaxation_settled": true, "thickest_mixed_layer_angstrom": 2.6, "contact_atoms": 79, "contact_atoms_over_3.6_angstrom_from_the_semiconductors": 52, "structure_from_the_learned_potential": {"lattice_angstrom": [[8.351, 0.0, 0.0], [0.0, 8.351, 0.0], [-0.332, -2.074, 41.806]], "species": ["Ti", "Ti", "Ti", "Ti", "Ti", "Ti", "Ti", "Ti", "As", "Ti", "Ti", "Ti", "Ti", "Ti", "Ti", "Ti", "As", "As", "As", "As", "Ti", "Ga", "Ga", "Ga", "Ga", "Sb", "Sb", "Sb", "Sb", "Ga", "Ga", "Ga", "Ga", "As", "As", "As", "As", "Ga", "Ga", "Ga", "Ga", "Sb", "Sb", "Sb", "Sb", "Ga", "Ga", "Ga", "Ga", "As", "As", "As", "As", "Ga", "Ga", "Ga", "Ga", "Sb", "Sb", "Sb", "Sb", "Ga", "Ga", "Ga", "Ga", "As", "As", "As", "As", "Ga", "Ga", "Ga", "Ga", "Sb", "Sb", "Sb", "Sb", "Ga", "Ga", "Ga", "Ga", "As", "As", "As", "As", "Ti", "Ti", "Ti", "Ti", "Ti", "Ti", "Ti", "As", "Ti", "Ti", "Ti", "Ti", "Ti", "Ti", "Ti", "Ti", "Cu", "Cu", "Cu", "Cu", "Cu", "Cu", "Cu", "Cu", "Cu", "Cu", "Cu", "Cu", "Cu", "Cu", "Cu", "Cu", "Ti", "Ti", "Ti", "Ti", "Ti", "Ti", "Ti", "Ti", "Ti", "Ti", "Ti", "Ti", "Ti", "Ti", "Ti", "Ti", "Cu", "Cu", "Cu", "Cu", "Cu", "Cu", "Cu", "Cu", "Cu", "Cu", "Cu", "Cu", "Cu", "Cu", "Cu", "Cu"], "cartesian_positions_angstrom": [[6.544, 4.158, -15.596], [2.386, 4.156, -15.594], [6.564, 8.334, -15.557], [0.3, 6.286, -15.537], [0.301, 2.025, -15.538], [4.484, 6.25, -15.39], [4.482, 2.062, -15.392], [2.399, 8.333, -15.234], [0.277, 4.155, -13.996], [4.468, 4.156, -13.642], [8.494, 8.331, -13.598], [4.718, 8.335, -13.544], [6.721, 2.299, -13.514], [6.723, 6.013, -13.516], [2.139, 5.912, -13.41], [2.14, 2.395, -13.41], [2.465, 8.331, -12.421], [6.62, 8.34, -11.837], [6.165, 4.169, -11.608], [2.956, 4.163, -11.538], [0.385, 4.148, -11.393], [2.032, 1.929, -10.65], [2.001, 6.396, -10.655], [6.231, 1.974, -10.335], [6.21, 6.362, -10.329], [0.044, 2.148, -8.878], [0.024, 6.22, -8.874], [4.059, 2.019, -8.903], [4.036, 6.327, -8.907], [0.02, 0.007, -7.276], [0.009, 4.183, -7.211], [4.17, -0.002, -7.265], [4.157, 4.176, -7.351], [6.264, 8.351, -5.906], [6.264, 4.176, -5.906], [2.088, 0.0, -5.906], [2.088, 4.176, -5.906], [6.264, 6.264, -4.532], [6.264, 2.088, -4.532], [2.088, 6.264, -4.532], [2.088, 2.088, -4.532], [8.351, 6.264, -2.952], [0.0, 2.088, -2.952], [4.176, 6.264, -2.952], [4.176, 2.088, -2.952], [0.0, 0.0, -1.374], [0.0, 4.176, -1.374], [4.176, 0.0, -1.374], [4.176, 4.176, -1.374], [6.264, 8.351, -0.0], [6.264, 4.176, -0.0], [2.088, 0.0, -0.0], [2.088, 4.176, -0.0], [6.264, 6.264, 1.374], [6.264, 2.088, 1.374], [2.088, 6.264, 1.374], [2.088, 2.088, 1.374], [8.351, 6.264, 2.953], [0.0, 2.088, 2.953], [4.176, 6.264, 2.953], [4.176, 2.088, 2.953], [0.0, 0.0, 4.532], [0.0, 4.176, 4.532], [4.176, 0.0, 4.532], [4.176, 4.176, 4.532], [6.264, 8.351, 5.905], [6.264, 4.176, 5.905], [2.088, 0.0, 5.905], [2.088, 4.176, 5.905], [6.258, 6.273, 7.275], [6.258, 2.08, 7.276], [2.091, 6.283, 7.285], [2.091, 2.071, 7.286], [8.341, 2.043, 8.852], [8.341, 6.299, 8.852], [4.183, 6.28, 8.885], [4.183, 2.069, 8.887], [0.014, 4.17, 10.324], [4.165, 4.176, 10.437], [-0.026, -0.004, 10.498], [4.21, -0.001, 10.495], [6.346, 4.168, 11.731], [2.006, 4.168, 11.753], [2.108, -0.01, 11.896], [6.216, -0.01, 12.3], [6.099, 2.303, 13.567], [6.096, 6.03, 13.569], [8.339, 4.168, 13.564], [0.15, -0.011, 13.572], [2.168, 2.252, 13.596], [2.172, 6.081, 13.595], [3.985, -0.009, 13.656], [4.134, 4.168, 14.129], [6.242, -0.007, 15.287], [8.316, 2.093, 15.401], [8.316, 6.24, 15.404], [2.034, -0.008, 15.591], [4.142, 2.03, 15.582], [4.142, 6.304, 15.583], [6.286, 4.168, 15.663], [1.996, 4.17, 15.661], [6.254, 6.332, 17.071], [4.129, 4.167, 17.185], [6.255, 2.009, 17.071], [4.206, -0.007, 17.097], [2.034, 6.249, 17.12], [8.327, 4.163, 17.144], [2.032, 2.092, 17.12], [8.244, -0.007, 17.022], [6.232, 4.169, 18.427], [4.151, 2.068, 18.436], [6.24, -0.004, 18.48], [4.148, 6.27, 18.434], [2.049, 4.173, 18.481], [8.31, 2.058, 18.433], [2.041, -0.007, 18.4], [8.314, 6.276, 18.425], [6.229, 6.248, 20.001], [4.146, 4.17, 20.025], [6.226, 2.088, 20.012], [4.13, -0.01, 20.002], [2.056, 6.265, 20.017], [8.312, 4.171, 20.005], [2.055, 2.071, 20.002], [8.328, -0.012, 20.004], [6.232, 4.175, 21.841], [4.132, 2.077, 21.84], [6.229, -0.013, 21.829], [4.154, 6.26, 21.848], [2.049, 4.158, 21.831], [8.319, 2.079, 21.822], [2.052, 0.004, 21.845], [8.308, 6.257, 21.841], [6.23, 6.261, 23.443], [4.133, 4.176, 23.411], [6.203, 2.082, 23.367], [4.138, -0.012, 23.421], [2.068, 6.255, 23.357], [8.327, 4.19, 23.405], [2.068, 2.086, 23.426], [8.322, -0.026, 23.405], [6.208, 4.161, 24.714], [4.143, 2.085, 24.753], [6.21, 0.008, 24.716], [4.075, 6.257, 24.813], [2.079, 4.251, 24.768], [8.297, 2.084, 24.644], [2.077, -0.085, 24.765], [8.401, 6.258, 24.752]]}, "structure_relaxed_in_r2scan": {"lattice_angstrom": [[8.351, 0.0, 0.0], [0.0, 8.351, 0.0], [-0.438, -2.088, 41.708]], "species": ["Ti", "Ti", "Ti", "Ti", "Ti", "Ti", "Ti", "Ti", "As", "Ti", "Ti", "Ti", "Ti", "Ti", "Ti", "Ti", "As", "As", "As", "As", "Ti", "Ga", "Ga", "Ga", "Ga", "Sb", "Sb", "Sb", "Sb", "Ga", "Ga", "Ga", "Ga", "As", "As", "As", "As", "Ga", "Ga", "Ga", "Ga", "Sb", "Sb", "Sb", "Sb", "Ga", "Ga", "Ga", "Ga", "As", "As", "As", "As", "Ga", "Ga", "Ga", "Ga", "Sb", "Sb", "Sb", "Sb", "Ga", "Ga", "Ga", "Ga", "As", "As", "As", "As", "Ga", "Ga", "Ga", "Ga", "Sb", "Sb", "Sb", "Sb", "Ga", "Ga", "Ga", "Ga", "As", "As", "As", "As", "Ti", "Ti", "Ti", "Ti", "Ti", "Ti", "Ti", "As", "Ti", "Ti", "Ti", "Ti", "Ti", "Ti", "Ti", "Ti", "Cu", "Cu", "Cu", "Cu", "Cu", "Cu", "Cu", "Cu", "Cu", "Cu", "Cu", "Cu", "Cu", "Cu", "Cu", "Cu", "Ti", "Ti", "Ti", "Ti", "Ti", "Ti", "Ti", "Ti", "Ti", "Ti", "Ti", "Ti", "Ti", "Ti", "Ti", "Ti", "Cu", "Cu", "Cu", "Cu", "Cu", "Cu", "Cu", "Cu", "Cu", "Cu", "Cu", "Cu", "Cu", "Cu", "Cu", "Cu"], "cartesian_positions_angstrom": [[6.678, 4.161, -15.566], [2.48, 4.162, -15.55], [6.643, 8.339, -15.439], [0.402, 6.283, -15.528], [0.402, 2.037, -15.525], [4.576, 6.272, -15.364], [4.577, 2.054, -15.364], [2.498, 8.338, -15.183], [0.385, 4.16, -13.978], [4.556, 4.164, -13.609], [8.603, 8.336, -13.547], [4.757, 8.335, -13.445], [6.832, 2.338, -13.522], [6.836, 5.987, -13.529], [2.249, 5.932, -13.416], [2.252, 2.392, -13.414], [2.527, 8.338, -12.343], [6.746, 8.343, -11.81], [6.308, 4.177, -11.59], [3.054, 4.164, -11.568], [0.515, 4.163, -11.346], [2.002, 1.919, -10.7], [1.971, 6.413, -10.707], [6.212, 2.003, -10.355], [6.189, 6.344, -10.347], [0.028, 2.119, -8.866], [0.009, 6.236, -8.864], [4.025, 2.017, -8.912], [3.998, 6.327, -8.913], [0.02, 0.0, -7.274], [0.006, 4.177, -7.228], [4.179, -0.005, -7.267], [4.155, 4.174, -7.358], [6.264, 8.351, -5.906], [6.264, 4.176, -5.906], [2.088, 0.0, -5.906], [2.088, 4.176, -5.906], [6.264, 6.264, -4.532], [6.264, 2.088, -4.532], [2.088, 6.264, -4.532], [2.088, 2.088, -4.532], [8.351, 6.264, -2.952], [0.0, 2.088, -2.952], [4.176, 6.264, -2.952], [4.176, 2.088, -2.952], [0.0, 0.0, -1.374], [0.0, 4.176, -1.374], [4.176, 0.0, -1.374], [4.176, 4.176, -1.374], [6.264, 8.351, -0.0], [6.264, 4.176, -0.0], [2.088, 0.0, -0.0], [2.088, 4.176, -0.0], [6.264, 6.264, 1.374], [6.264, 2.088, 1.374], [2.088, 6.264, 1.374], [2.088, 2.088, 1.374], [8.351, 6.264, 2.953], [0.0, 2.088, 2.953], [4.176, 6.264, 2.953], [4.176, 2.088, 2.953], [0.0, 0.0, 4.532], [0.0, 4.176, 4.532], [4.176, 0.0, 4.532], [4.176, 4.176, 4.532], [6.264, 8.351, 5.905], [6.264, 4.176, 5.905], [2.088, 0.0, 5.905], [2.088, 4.176, 5.905], [6.261, 6.277, 7.272], [6.261, 2.073, 7.272], [2.095, 6.289, 7.29], [2.095, 2.062, 7.288], [8.34, 2.014, 8.844], [8.339, 6.329, 8.847], [4.193, 6.286, 8.881], [4.192, 2.061, 8.88], [-0.002, 4.17, 10.281], [4.153, 4.172, 10.452], [-0.042, -0.004, 10.561], [4.243, -0.003, 10.533], [6.338, 4.159, 11.694], [1.988, 4.161, 11.722], [2.123, -0.019, 11.835], [6.203, -0.017, 12.325], [6.106, 2.303, 13.574], [6.106, 6.017, 13.574], [8.321, 4.16, 13.568], [0.165, -0.016, 13.55], [2.167, 2.281, 13.608], [2.167, 6.039, 13.611], [3.954, -0.016, 13.68], [4.14, 4.16, 14.14], [6.246, -0.017, 15.251], [8.319, 2.083, 15.412], [8.317, 6.235, 15.415], [2.017, -0.016, 15.534], [4.137, 2.015, 15.582], [4.142, 6.308, 15.58], [6.296, 4.159, 15.624], [1.996, 4.157, 15.635], [6.252, 6.316, 17.051], [4.138, 4.159, 17.139], [6.253, 2.002, 17.047], [4.19, -0.015, 17.062], [2.03, 6.246, 17.097], [8.318, 4.153, 17.124], [2.025, 2.072, 17.103], [8.247, -0.014, 17.001], [6.224, 4.156, 18.39], [4.148, 2.064, 18.402], [6.228, -0.014, 18.416], [4.14, 6.255, 18.396], [2.058, 4.163, 18.437], [8.305, 2.055, 18.399], [2.043, -0.02, 18.376], [8.314, 6.26, 18.388], [6.225, 6.238, 19.96], [4.14, 4.165, 19.991], [6.221, 2.08, 19.978], [4.129, -0.022, 19.963], [2.056, 6.245, 19.986], [8.314, 4.168, 19.969], [2.056, 2.074, 19.975], [8.322, -0.026, 19.954], [6.232, 4.166, 21.806], [4.135, 2.064, 21.796], [6.231, -0.021, 21.782], [4.149, 6.255, 21.813], [2.046, 4.155, 21.8], [8.318, 2.071, 21.781], [2.048, -0.011, 21.805], [8.308, 6.249, 21.798], [6.234, 6.253, 23.41], [4.132, 4.15, 23.383], [6.208, 2.068, 23.337], [4.139, -0.006, 23.389], [2.058, 6.248, 23.362], [8.319, 4.167, 23.372], [2.066, 2.074, 23.386], [8.312, -0.024, 23.367], [6.204, 4.163, 24.682], [4.138, 2.076, 24.718], [6.208, -0.017, 24.685], [4.085, 6.246, 24.752], [2.073, 4.23, 24.724], [8.308, 2.07, 24.595], [2.071, -0.085, 24.722], [8.376, 6.249, 24.708]]}}, {"contact_face": "(001)", "contact_strains_percent": [-4.8, -4.8], "area_angstrom2": 87.2, "formula": "As25Cu40Ga43Sb20Ti61", "electron_barrier_eV": 0.06, "hole_barrier_eV": 0.36, "interface_energy_J_per_m2": -0.15, "rough_electron_barriers_at_the_semiconductors_upper_and_lower_faces_from_the_field_in_its_middle_eV": [-0.08, 0.19], "depth_of_the_deepest_atom_whose_bonding_differs_from_the_bulks_angstrom": 4.5, "k_mesh": [4, 4, 1], "largest_force_eV_per_angstrom": 0.097, "relaxation_settled": true, "thickest_mixed_layer_angstrom": 1.3, "contact_atoms": 101, "contact_atoms_over_3.6_angstrom_from_the_semiconductors": 69, "structure_from_the_learned_potential": {"lattice_angstrom": [[4.176, 8.351, 0.0], [-8.351, 4.176, 0.0], [-0.505, 0.782, 41.522]], "species": ["Ti", "Ti", "Ti", "Ti", "Ti", "Ti", "Ti", "Ti", "Ti", "Ti", "As", "Ti", "Ti", "Ti", "Ti", "Ti", "Ti", "Ti", "Ti", "Ti", "As", "As", "As", "Ga", "As", "Ga", "Ga", "Ga", "Ga", "Ga", "Ga", "Ga", "Sb", "Sb", "Sb", "Sb", "Sb", "Ga", "Ga", "Ga", "Ga", "Ga", "As", "As", "As", "As", "As", "Ga", "Ga", "Ga", "Ga", "Ga", "Sb", "Sb", "Sb", "Sb", "Sb", "Ga", "Ga", "Ga", "Ga", "Ga", "As", "As", "As", "As", "As", "Ga", "Ga", "Ga", "Ga", "Ga", "Sb", "Sb", "Sb", "Sb", "Sb", "Ga", "Ga", "Ga", "Ga", "Ga", "As", "As", "As", "As", "As", "Ga", "Ga", "Ga", "Ga", "Ga", "Sb", "Sb", "Sb", "Sb", "Sb", "Ga", "Ga", "Ti", "Ti", "Ga", "Ga", "As", "As", "As", "Ga", "As", "As", "Ti", "Ti", "Ti", "Ti", "Ti", "Ti", "Ti", "Ti", "Ti", "Ti", "Ti", "Ti", "Ti", "Ti", "Ti", "Ti", "Ti", "Ti", "Ti", "Ti", "Cu", "Cu", "Cu", "Cu", "Cu", "Cu", "Cu", "Cu", "Cu", "Cu", "Cu", "Cu", "Cu", "Cu", "Cu", "Cu", "Cu", "Cu", "Cu", "Cu", "Ti", "Ti", "Ti", "Ti", "Ti", "Ti", "Ti", "Ti", "Ti", "Ti", "Ti", "Ti", "Ti", "Ti", "Ti", "Ti", "Ti", "Ti", "Ti", "Ti", "Cu", "Cu", "Cu", "Cu", "Cu", "Cu", "Cu", "Cu", "Cu", "Cu", "Cu", "Cu", "Cu", "Cu", "Cu", "Cu", "Cu", "Cu", "Cu", "Cu"], "cartesian_positions_angstrom": [[-3.453, 11.943, -15.636], [-4.188, 6.158, -15.6], [1.131, 2.412, -15.599], [-4.544, 3.15, -15.567], [-1.736, 2.774, -15.494], [2.038, 8.239, -15.427], [-1.337, 5.713, -15.333], [-3.813, 9.023, -15.316], [1.591, 5.26, -15.207], [-0.828, 8.671, -15.158], [-5.926, 4.859, -14.182], [-0.181, 3.935, -13.546], [-5.014, 10.834, -13.579], [-2.156, 10.68, -13.571], [-5.506, 7.339, -13.473], [-2.621, 7.244, -13.463], [-0.173, 1.086, -13.467], [-3.382, 4.52, -13.415], [-3.168, 1.644, -13.4], [0.417, 6.991, -13.313], [-0.988, 8.854, -12.336], [1.714, 5.032, -12.236], [-1.723, 3.149, -11.782], [-3.834, 9.07, -12.024], [2.304, 8.291, -11.62], [-1.462, 5.701, -11.599], [-6.934, 6.182, -11.413], [-3.397, 11.784, -11.42], [-4.161, 6.251, -11.361], [-4.89, 3.361, -11.387], [1.837, 6.332, -10.064], [-1.925, 1.75, -9.773], [-4.097, 10.438, -9.038], [-0.522, 6.205, -8.959], [-4.386, 2.113, -8.931], [-4.528, 6.242, -8.757], [0.552, 2.069, -8.792], [-4.164, 4.12, -7.267], [-4.155, 8.372, -7.296], [0.05, -0.076, -7.294], [0.01, 4.203, -7.303], [-0.077, 8.321, -7.348], [-6.264, 4.176, -5.906], [2.088, 4.176, -5.906], [2.088, 8.351, -5.906], [-2.088, 4.176, -5.906], [-2.088, 8.351, -5.906], [-2.088, 10.439, -4.532], [-6.264, 6.264, -4.532], [2.088, 6.264, -4.532], [-2.088, 2.088, -4.532], [-2.088, 6.264, -4.532], [-4.176, 2.088, -2.952], [-4.176, 6.264, -2.952], [-4.176, 10.439, -2.952], [0.0, 2.088, -2.952], [0.0, 6.264, -2.952], [-4.176, 4.176, -1.374], [-4.176, 8.351, -1.374], [0.0, 0.0, -1.374], [0.0, 4.176, -1.374], [0.0, 8.351, -1.374], [-6.264, 4.176, -0.0], [2.088, 4.176, -0.0], [2.088, 8.351, -0.0], [-2.088, 4.176, -0.0], [-2.088, 8.351, -0.0], [-2.088, 10.439, 1.374], [-6.264, 6.264, 1.374], [2.088, 6.264, 1.374], [-2.088, 2.088, 1.374], [-2.088, 6.264, 1.374], [-4.176, 2.088, 2.953], [-4.176, 6.264, 2.953], [-4.176, 10.439, 2.953], [0.0, 2.088, 2.953], [0.0, 6.264, 2.953], [-4.176, 4.176, 4.532], [-4.176, 8.351, 4.532], [0.0, 0.0, 4.532], [0.0, 4.176, 4.532], [0.0, 8.351, 4.532], [-6.264, 4.176, 5.905], [2.088, 4.176, 5.905], [2.088, 8.351, 5.905], [-2.088, 4.176, 5.905], [-2.088, 8.351, 5.905], [-2.144, 10.419, 7.258], [-6.278, 6.21, 7.34], [2.076, 6.292, 7.216], [-2.136, 2.121, 7.318], [-2.059, 6.252, 7.273], [0.056, 6.49, 8.831], [-4.198, 10.896, 8.81], [-4.121, 6.13, 8.917], [-0.106, 1.893, 8.957], [-0.081, 10.084, 8.972], [-4.316, 8.534, 9.956], [0.519, 4.226, 10.075], [-2.293, 10.876, 10.916], [0.124, 8.121, 11.045], [-3.759, 4.976, 11.369], [-1.248, 1.712, 11.436], [-6.45, 5.081, 11.54], [-2.407, 8.348, 11.543], [2.637, 7.555, 11.595], [-3.864, 2.374, 11.671], [-5.943, 8.499, 11.917], [-0.689, 4.968, 12.183], [0.648, 2.876, 13.11], [-4.72, 6.694, 13.27], [-4.104, 9.783, 13.227], [1.222, 6.256, 13.307], [-2.385, 3.607, 13.452], [-8.125, 4.23, 13.367], [-1.917, 6.694, 13.431], [-5.235, 3.892, 13.545], [1.529, 9.088, 13.571], [-1.265, 9.494, 13.565], [-5.977, 8.506, 15.011], [-0.495, 4.801, 15.0], [-6.472, 5.658, 15.313], [-0.927, 1.919, 15.301], [-3.529, 5.29, 15.359], [-0.102, 7.73, 15.357], [-3.102, 8.156, 15.358], [2.811, 7.25, 15.342], [-2.703, 11.026, 15.408], [-3.874, 2.374, 15.478], [-1.36, 9.377, 16.912], [-1.731, 6.409, 16.808], [-2.097, 3.691, 16.819], [1.608, 9.009, 16.87], [-4.424, 9.699, 16.904], [-4.856, 6.965, 16.872], [-5.247, 4.041, 16.91], [1.132, 5.914, 16.759], [0.707, 3.264, 16.806], [-8.124, 4.396, 16.907], [-0.061, 7.666, 18.156], [-0.505, 4.836, 18.267], [-0.935, 1.974, 18.191], [2.737, 7.254, 18.189], [-3.053, 8.081, 18.17], [-3.504, 5.277, 18.16], [-3.837, 2.389, 18.166], [-6.058, 8.554, 18.302], [-6.496, 5.721, 18.216], [-2.701, 11.041, 18.186], [-1.361, 9.406, 19.697], [-1.817, 6.491, 19.75], [-2.232, 3.593, 19.77], [1.557, 8.999, 19.728], [-4.313, 9.8, 19.761], [-4.756, 6.899, 19.794], [-5.174, 4.0, 19.748], [1.11, 6.066, 19.807], [0.669, 3.142, 19.861], [-8.091, 4.387, 19.774], [-0.141, 7.76, 21.55], [-0.609, 4.844, 21.619], [-0.992, 1.867, 21.625], [2.786, 7.294, 21.594], [-3.05, 8.18, 21.567], [-3.504, 5.256, 21.608], [-3.878, 2.305, 21.561], [-5.989, 8.592, 21.632], [-6.416, 5.641, 21.652], [-2.626, 11.057, 21.578], [-1.34, 9.382, 23.124], [-1.818, 6.589, 23.16], [-2.246, 3.577, 23.171], [1.521, 8.892, 23.172], [-4.28, 9.83, 23.2], [-4.675, 7.023, 23.194], [-5.119, 3.914, 23.174], [1.029, 6.114, 23.14], [0.647, 3.229, 23.172], [-8.109, 4.272, 23.195], [-0.166, 7.745, 24.62], [-0.612, 4.942, 24.538], [-1.013, 1.876, 24.411], [2.672, 7.196, 24.584], [-2.934, 8.268, 24.604], [-3.446, 5.277, 24.441], [-3.88, 2.209, 24.48], [-6.027, 8.686, 24.509], [-6.397, 5.659, 24.356], [-2.577, 10.971, 24.558]]}, "structure_relaxed_in_r2scan": {"lattice_angstrom": [[4.176, 8.351, 0.0], [-8.351, 4.176, 0.0], [-0.573, 0.805, 41.508]], "species": ["Ti", "Ti", "Ti", "Ti", "Ti", "Ti", "Ti", "Ti", "Ti", "Ti", "As", "Ti", "Ti", "Ti", "Ti", "Ti", "Ti", "Ti", "Ti", "Ti", "As", "As", "As", "Ga", "As", "Ga", "Ga", "Ga", "Ga", "Ga", "Ga", "Ga", "Sb", "Sb", "Sb", "Sb", "Sb", "Ga", "Ga", "Ga", "Ga", "Ga", "As", "As", "As", "As", "As", "Ga", "Ga", "Ga", "Ga", "Ga", "Sb", "Sb", "Sb", "Sb", "Sb", "Ga", "Ga", "Ga", "Ga", "Ga", "As", "As", "As", "As", "As", "Ga", "Ga", "Ga", "Ga", "Ga", "Sb", "Sb", "Sb", "Sb", "Sb", "Ga", "Ga", "Ga", "Ga", "Ga", "As", "As", "As", "As", "As", "Ga", "Ga", "Ga", "Ga", "Ga", "Sb", "Sb", "Sb", "Sb", "Sb", "Ga", "Ga", "Ti", "Ti", "Ga", "Ga", "As", "As", "As", "Ga", "As", "As", "Ti", "Ti", "Ti", "Ti", "Ti", "Ti", "Ti", "Ti", "Ti", "Ti", "Ti", "Ti", "Ti", "Ti", "Ti", "Ti", "Ti", "Ti", "Ti", "Ti", "Cu", "Cu", "Cu", "Cu", "Cu", "Cu", "Cu", "Cu", "Cu", "Cu", "Cu", "Cu", "Cu", "Cu", "Cu", "Cu", "Cu", "Cu", "Cu", "Cu", "Ti", "Ti", "Ti", "Ti", "Ti", "Ti", "Ti", "Ti", "Ti", "Ti", "Ti", "Ti", "Ti", "Ti", "Ti", "Ti", "Ti", "Ti", "Ti", "Ti", "Cu", "Cu", "Cu", "Cu", "Cu", "Cu", "Cu", "Cu", "Cu", "Cu", "Cu", "Cu", "Cu", "Cu", "Cu", "Cu", "Cu", "Cu", "Cu", "Cu"], "cartesian_positions_angstrom": [[-3.398, 11.914, -15.562], [-4.156, 6.096, -15.52], [1.181, 2.358, -15.507], [-4.493, 3.122, -15.499], [-1.683, 2.746, -15.333], [2.092, 8.227, -15.312], [-1.284, 5.64, -15.312], [-3.772, 8.974, -15.285], [1.66, 5.211, -15.17], [-0.805, 8.625, -15.1], [-5.884, 4.799, -14.099], [-0.069, 3.904, -13.466], [-4.927, 10.76, -13.561], [-2.096, 10.608, -13.512], [-5.456, 7.278, -13.385], [-2.608, 7.172, -13.48], [-0.124, 1.03, -13.373], [-3.369, 4.487, -13.335], [-3.236, 1.625, -13.333], [0.431, 6.911, -13.336], [-0.985, 8.726, -12.246], [1.804, 5.008, -12.156], [-1.687, 3.085, -11.804], [-3.748, 9.004, -11.997], [2.303, 8.252, -11.689], [-1.427, 5.641, -11.579], [-6.855, 6.092, -11.349], [-3.294, 11.73, -11.383], [-4.121, 6.137, -11.289], [-4.869, 3.396, -11.362], [1.902, 6.302, -10.036], [-1.94, 1.69, -9.803], [-4.028, 10.445, -9.004], [-0.492, 6.219, -8.99], [-4.391, 2.108, -8.952], [-4.556, 6.232, -8.718], [0.544, 2.078, -8.797], [-4.171, 4.092, -7.256], [-4.155, 8.38, -7.288], [0.03, -0.051, -7.286], [0.002, 4.215, -7.312], [-0.074, 8.33, -7.348], [-6.264, 4.176, -5.906], [2.088, 4.176, -5.906], [2.088, 8.351, -5.906], [-2.088, 4.176, -5.906], [-2.088, 8.351, -5.906], [-2.088, 10.439, -4.532], [-6.264, 6.264, -4.532], [2.088, 6.264, -4.532], [-2.088, 2.088, -4.532], [-2.088, 6.264, -4.532], [-4.176, 2.088, -2.952], [-4.176, 6.264, -2.952], [-4.176, 10.439, -2.952], [0.0, 2.088, -2.952], [0.0, 6.264, -2.952], [-4.176, 4.176, -1.374], [-4.176, 8.351, -1.374], [0.0, 0.0, -1.374], [0.0, 4.176, -1.374], [0.0, 8.351, -1.374], [-6.264, 4.176, -0.0], [2.088, 4.176, -0.0], [2.088, 8.351, -0.0], [-2.088, 4.176, -0.0], [-2.088, 8.351, -0.0], [-2.088, 10.439, 1.374], [-6.264, 6.264, 1.374], [2.088, 6.264, 1.374], [-2.088, 2.088, 1.374], [-2.088, 6.264, 1.374], [-4.176, 2.088, 2.953], [-4.176, 6.264, 2.953], [-4.176, 10.439, 2.953], [0.0, 2.088, 2.953], [0.0, 6.264, 2.953], [-4.176, 4.176, 4.532], [-4.176, 8.351, 4.532], [0.0, 0.0, 4.532], [0.0, 4.176, 4.532], [0.0, 8.351, 4.532], [-6.264, 4.176, 5.905], [2.088, 4.176, 5.905], [2.088, 8.351, 5.905], [-2.088, 4.176, 5.905], [-2.088, 8.351, 5.905], [-2.153, 10.423, 7.254], [-6.277, 6.195, 7.364], [2.092, 6.29, 7.191], [-2.12, 2.138, 7.329], [-2.074, 6.254, 7.274], [0.068, 6.533, 8.78], [-4.2, 10.866, 8.793], [-4.119, 6.091, 8.948], [-0.095, 2.009, 9.008], [-0.079, 10.191, 8.961], [-4.287, 8.508, 9.956], [0.49, 4.333, 10.095], [-2.28, 10.903, 10.882], [0.129, 8.203, 10.949], [-3.67, 4.994, 11.419], [-1.299, 1.652, 11.418], [-6.449, 5.068, 11.545], [-2.368, 8.381, 11.496], [2.579, 7.53, 11.547], [-3.849, 2.407, 11.622], [-5.973, 8.506, 11.866], [-0.788, 4.915, 12.15], [0.591, 2.874, 13.093], [-4.756, 6.684, 13.262], [-4.115, 9.802, 13.18], [1.141, 6.264, 13.261], [-2.421, 3.542, 13.504], [-8.137, 4.236, 13.366], [-1.958, 6.694, 13.392], [-5.223, 3.857, 13.544], [1.503, 9.08, 13.583], [-1.247, 9.493, 13.554], [-6.02, 8.518, 14.985], [-0.521, 4.802, 14.985], [-6.492, 5.641, 15.26], [-0.942, 1.905, 15.302], [-3.551, 5.284, 15.333], [-0.144, 7.711, 15.34], [-3.152, 8.158, 15.279], [2.79, 7.226, 15.272], [-2.728, 11.003, 15.359], [-3.901, 2.344, 15.473], [-1.402, 9.347, 16.891], [-1.787, 6.429, 16.807], [-2.15, 3.67, 16.811], [1.58, 8.954, 16.852], [-4.432, 9.704, 16.878], [-4.869, 6.946, 16.847], [-5.263, 4.013, 16.88], [1.111, 5.946, 16.778], [0.694, 3.24, 16.809], [-8.14, 4.361, 16.885], [-0.102, 7.667, 18.182], [-0.542, 4.826, 18.217], [-0.97, 1.941, 18.17], [2.739, 7.244, 18.199], [-3.09, 8.082, 18.172], [-3.536, 5.256, 18.171], [-3.875, 2.343, 18.176], [-6.06, 8.549, 18.26], [-6.499, 5.682, 18.192], [-2.711, 11.023, 18.184], [-1.398, 9.387, 19.718], [-1.838, 6.477, 19.768], [-2.244, 3.574, 19.774], [1.54, 8.981, 19.741], [-4.336, 9.785, 19.794], [-4.786, 6.888, 19.808], [-5.195, 3.982, 19.77], [1.094, 6.039, 19.824], [0.65, 3.129, 19.853], [-8.104, 4.377, 19.789], [-0.16, 7.746, 21.568], [-0.616, 4.821, 21.635], [-1.015, 1.856, 21.628], [2.765, 7.292, 21.616], [-3.07, 8.159, 21.602], [-3.513, 5.24, 21.614], [-3.903, 2.284, 21.562], [-6.021, 8.562, 21.654], [-6.435, 5.628, 21.659], [-2.643, 11.038, 21.606], [-1.358, 9.36, 23.213], [-1.817, 6.56, 23.205], [-2.27, 3.551, 23.199], [1.488, 8.896, 23.207], [-4.318, 9.816, 23.237], [-4.709, 6.968, 23.221], [-5.141, 3.913, 23.198], [1.026, 6.101, 23.202], [0.63, 3.166, 23.201], [-8.119, 4.292, 23.218], [-0.161, 7.73, 24.69], [-0.616, 4.874, 24.561], [-1.056, 1.866, 24.478], [2.674, 7.232, 24.623], [-2.986, 8.216, 24.634], [-3.447, 5.244, 24.485], [-3.891, 2.221, 24.538], [-6.054, 8.64, 24.538], [-6.418, 5.634, 24.413], [-2.612, 10.97, 24.59]]}}], "notes_on_the_results": {"notes": ["in cell 2 the two interfaces together are rich in the semiconductor's anions, as the search could choose among a face's endings and add atoms; a real contact with fewer to draw on could have another barrier", "the chemical potentials given are in the middle of the range that the two crystals allow; the search could add or remove atoms at those, as if from a reservoir, and the interface energy includes what that gained; had the two crystals been their only source, with pure elements left over, the same cells would give about 0.5 J/m², or less if those elements reacted in turn", "at electron barriers under 0.19 eV the Fermi level is inside r²SCAN's own conduction band, whose electrons may hold the barrier up", "in 1 of its 3 cells the two crystals have mixed, so the interface isn't abrupt: the barrier there is that of the mixed layer found, and not of the contact's own crystal and face, and the interface energy includes the heat of that reaction, as far as this thin cell and short search let it go"]}, "run_times": ["structure search with the learned potential PET-MAD, 4 runs (140 to 189 atoms): 640 to 913 s each on 16 vCPUs (AMD EPYC).", "r²SCAN relaxation in our DFT code, 2 runs (149 to 181 atoms): 236 to 258 s each on 16 vCPUs (AMD EPYC).", "r²SCAN single point in our DFT code (181 atoms): 1,085 s on 60 vCPUs (AMD EPYC).", "r²SCAN single point in our DFT code, 2 runs (149 to 189 atoms): 127 to 338 s each on 60 vCPUs (AMD EPYC).", "r²SCAN relaxation in our DFT code (189 atoms): 285 s on 60 vCPUs (AMD EPYC)."]}